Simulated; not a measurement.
{"formula": "Zn3MnSe4", "space_group": "I-42m", "property": "dielectric response", "method": {"name": "r²SCAN finite displacements for the vibrations and the Born charges, by forces and Berry phases, and PBEsol+U (U = 3.9 eV on Mn) perturbation theory for the electronic permittivity, at 0 K, in its magnetic order and averaged over that order's domains", "program": "dft", "known_error": "In our tests on magnetic insulators, nearly all with a U, PBEsol's electronic permittivity on its own structures was typically 17% above the measured one (17 crystals, whose mean errors ran from 5 to 40%), and in CrN, where it stood in as it does here, both permittivities were about 35% above those of one measured film."}, "notes": ["The indices and the reflectance, at normal incidence, hold well below the gap and above the vibrations, and the polarisability is by Clausius and Mossotti's relation. A single permittivity is a mean over directions, and the single index and the reflectance follow from the mean electronic permittivity. The principal indices are listed lowest first, and the birefringence is their spread.", "Tensors have x along a and y in the plane of a and b, and a Born tensor is that of the atom at its site's listed position, with a row for each direction of the field. An element's sites are numbered in the structure's order.", "The listed frequencies are harmonic, at Γ and transverse, with each degenerate set given once. Stability away from Γ wasn't calculated.", "The static permittivity is for a cell that keeps its shape, so it leaves out any part from a piezoelectric strain.", "The remaining notes are on the crystal's structure and ground state.", "r²SCAN can choose the wrong magnetic order, or give one to a crystal that really has none."], "caution": "Some of these results are doubtful; see the notes after them.", "structure": {"cell": {"a": 5.72, "c": 11.429}, "sites": [["Zn", "2a", 0, 0, 0], ["Zn", "4d", 0, 0.5, 0.25], ["Mn", "2b", 0, 0, 0.5], ["Se", "8i", 0.2444, 0.2444, 0.1273]], "relaxed_in": "r²SCAN", "starting_structure": "a guess, made by putting other elements into another crystal's structure, and relaxing or resizing it with learned potentials"}, "values": {"static_permittivity": 10.0, "electronic_permittivity": 7.05, "ionic_permittivity": 2.99, "refractive_index": 2.66, "principal_refractive_indices": [2.653, 2.653, 2.659], "birefringence": 0.005, "reflectance_below_the_gap": 0.205, "electronic_polarisability_Å3_per_formula_unit": 29.8, "static_permittivity_tensor": [[10.0, 0, 0], [0, 10.0, 0], [0, 0, 10.0]], "electronic_permittivity_tensor": [[7.04, 0, 0], [0, 7.04, 0], [0, 0, 7.07]], "born_charges_e": [{"site": "Zn1", "mean": 2.06, "tensor": [[2.03, 0, 0], [0, 2.03, 0], [0, 0, 2.11]]}, {"site": "Zn2", "mean": 2.08, "tensor": [[2.1, 0.03, 0], [-0.03, 2.1, 0], [0, 0, 2.05]]}, {"site": "Mn", "mean": 1.87, "tensor": [[1.87, 0, 0], [0, 1.87, 0], [0, 0, 1.88]]}, {"site": "Se", "mean": -2.02, "tensor": [[-2.02, 0.02, 0], [0.02, -2.02, 0], [0.02, 0.02, -2.02]]}], "infrared_active_frequencies_cm-1": [70, 85, 92, 180, 196, 199, 206, 207, 222, 230], "permittivity_that_each_adds": [0.02, 0.02, 0.01, 0.04, 0.22, 1.49, 0.7, 0.03, 0.41, 0.05], "other_optical_frequencies_cm-1": [80, 174, 176, 189, 212], "highest_polar_longitudinal_frequency_cm-1": 246}, "ground_state": {"method": "r²SCAN", "program": "dft", "energy_above_hull_meV_per_atom": 12, "magnetic_order": "antiferromagnetic"}, "notes_on_the_results": {"notes": ["Those differ slightly, which adds to the error of any difference between the runs, and can by itself fail a check.", "Perturbation theory here doesn't take r²SCAN with spin, so the electronic permittivity is PBEsol+U's, on the same structure. HSE06 gave no electronic permittivity. The response to a field didn't converge with the k-points of our usual mesh, and no finer one was run. So PBEsol stood in for HSE06, with a U of 3.9 eV on Mn. In our tests PBEsol+U's value was 8 to 34% above HSE06's in seven magnets, and 81% in one with a narrow gap, so it doesn't compare well with another crystal's in HSE06.", "Of the 2.99 that the ions add to the mean permittivity, 1.49 comes from the vibration at 199 cm⁻¹ (kinetic energy 50% Zn and 49% Se), 0.70 from that at 206 cm⁻¹ (44% Zn, 42% Se and 14% Mn) and 0.41 from that at 222 cm⁻¹ (54% Mn and 44% Se). The lowest vibration that adds 0.1 or more is at 196 cm⁻¹ (85% Zn and 11% Se), and adds 0.22. The polar vibrations' mean frequency, weighted by what each adds and taken over inverse squares, is 204 cm⁻¹. That leaves out those under 196 cm⁻¹, which together add only 0.08.", "The lowest optical vibration's kinetic energy is 44% Zn, 42% Se and 14% Mn, and the highest one's 54% Se and 43% Mn.", "For comparison, the crystal was relaxed again and calculated wholly in PBEsol, with a U of 3.9 eV on Mn. Its volume there is 0.9% smaller. Its gap on the k-mesh is then 1.39 eV. That gives a mean electronic permittivity of 7.03 and a static one of 9.83, with the lowest vibration at 65 cm⁻¹. That relaxation, and any run in PBEsol with phonons or Berry phases, count in this record's times, but not in its values.", "A separate calculation in HSE06, on the structure that is given, and free to go on to a finer k-mesh, gave a mean electronic permittivity of 5.85.", "The remaining notes are on the crystal's structure and ground state.", "Without a U, the gap in r²SCAN of a compound with moments on an open d shell can be several times too narrow."]}, "run_times": {"this_property": ["r²SCAN finite-difference Γ-point phonons with their ground state (16 atoms, 60 k-points, spin-polarised): 13 min on 16 vCPUs (Intel Xeon).", "r²SCAN single point with Berry-phase polarisation, 25 runs (16 atoms, 5×5×5 k-mesh, spin-polarised): 30 s to 3.2 min each on 16 vCPUs (Intel Xeon), summing to 43 min.", "HSE06 single point (16 atoms, 15 k-points, spin-polarised): 58 s on 16 vCPUs (Intel Xeon).", "HSE06 DFPT permittivity and Born charges with their ground state (16 atoms, 15 k-points, spin-polarised): 32 min on 32 vCPUs (Intel Xeon).", "PBEsol+U single point (16 atoms, 30 k-points, spin-polarised): 20 s on 4 vCPUs (AMD EPYC).", "PBEsol+U single point, 2 runs (16 atoms, 120 k-points, spin-polarised): 19 to 37 s each on 16 vCPUs.", "PBEsol+U single point with band energies, 4 runs (16 atoms, 120 k-points, spin-polarised): from 20 s (bands at 11 k-points) to 39 s (bands at 67 k-points) on 16 vCPUs, summing to 2.0 min.", "PBEsol+U DFPT permittivity and Born charges with their ground state (16 atoms, 15 k-points, spin-polarised): 3.4 min on 16 vCPUs (Intel Xeon).", "PBEsol+U DFPT permittivity and Born charges with their ground state (16 atoms, 64 k-points, 256-point k-mesh for the density and further k-points of its own for the field's response, spin-polarised): 2.5 min on 32 vCPUs (Intel Xeon).", "PBEsol+U relaxation (16 atoms, 30 k-points, spin-polarised, 5 steps): 13 s on 16 vCPUs (AMD EPYC).", "PBEsol+U DFPT Γ-point phonons, permittivity and Born charges with their ground state (16 atoms, 64 k-points, further k-points of its own for the field's response, spin-polarised): 6.8 min on 16 vCPUs (Intel Xeon).", "Together these used 37 vCPU-hours."]}}